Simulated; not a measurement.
{"material": "Na2Au", "space_group": "I4/mcm (140)", "method": "Plane-wave PAW DFT in our DFT code, on a perfect, fully ordered crystal, which may really be disordered, or stable only at another pressure or temperature. The main method, r²SCAN, relaxed it at 0 K within its space group, and searched its primitive cell for a lower electronic or magnetic state. Its Fermi surface is in r²SCAN, PBEsol, LAK (the meta-GGA of Lebeda, Aschebrock and Kümmel), HSE06 and r²SCAN with spin–orbit coupling, all from that structure and any moments, with no further search. Spin–orbit coupling is left out unless it's named. The interpolated bands were cut into sheets at a row of energies, for a thermal mean at 295 K, and Chambers's formula was summed over the electrons' semiclassical orbits on them, without magnetic breakdown. Except in any section on phonons, the scattering isn't calculated. Every state is assumed to have either the same mean free path λ or the same relaxation time, whose size then cancels from the weak-field Hall coefficient. In r²SCAN, PBEsol, LAK, HSE06 and r²SCAN with spin–orbit coupling the sheets are the program's coarser ones, since the run with the usual ones failed. The Hall tensors for assumed scattering in r²SCAN, PBEsol, LAK, HSE06 and r²SCAN with spin–orbit coupling, at 295 K, and any bands' parts of them, come instead from further runs, in which our own code summed the weak-field limit of Chambers's formula over the sheets' triangles, with no orbits. Those sheets were cut at the usual accuracy, though in r²SCAN, PBEsol, LAK, HSE06 and r²SCAN with spin–orbit coupling without the program's optional refinement.", "definitions": "The Hall tensor R is that of E = (R B) × J, and is negative for electrons. Its mean is a third of its trace. The Hall density is 1/|eR|, from that mean, and counts the carriers only for a single round pocket. ρλ is the resistivity times an equal path, and its mean is that of the mean conductivity. The Hall mobility is the size of the mean R over the mean resistivity, so in an anisotropic metal it mixes directions. It's left out where the anisotropy is extreme, or puts it above the mobility for every choice of axes. The ballistic conductance is per area of the named plane. x lies along a, y in the plane of a and b, and z at right angles to both.", "tests": "Our tests, as shares of a Hall tensor's largest component (or of 0.5e-10 m³/C, if that is more), for assumed scattering: in the main method, finer meshes and sheets moved about 4,000 metals' tensors at 0 K by a median 0.3%, about one in 100 by over 10%, and the worst by 56%. Our own sum over the triangles stands in for the orbits where the usual sheets failed, where ρλ differs over tenfold between directions, or where the tensors at 0 and 295 K lie very far apart. In PBEsol, VASP with BoltzTraP2 repeated 131 cells of up to 8 atoms within a median 2.5% for equal paths and 5% for equal times, though a tenth were over about 20% off, and the worst 73%. The finer settings moved the mean transverse magnetoresistance at 100 T nm by a median 0.3% of itself and up to 20%, where it's over 0.001%. HSE06's k-mesh is twice as coarse as the others', and neither it nor the phonons' meshes were tested.", "lab_check": "Our Hall coefficients missed their lab check, which was fixed beforehand for equal paths. In 15 nonmagnetic compounds at room temperature, two of them silicides and none an aluminide, the main method's differed from the measured ones by a median 59%, with one sign wrong, and 5 of 14 elements' signs were wrong too. For equal times the compounds' differed by 57%, with no sign wrong. With the phonons' own scattering they differed by 39%, with no sign wrong, in the 14 that gave a value. Most of the measurements are of films or were read off figures, and three doubtful ones were left out. Other studies of three of our worst misses, which we looked for only afterwards, differ from those used by up to tenfold and lie nearer to ours, so these figures may overstate our errors up to twofold.", "series": ["Crystals in I4/mcm with 2 Au and 4 X in the primitive cell: Hall coefficients"], "doubts": ["Some of these results are doubtful; see the notes after them."], "with_the_phonons'_scattering": "Its phonons weren't calculated, so its stability is unchecked too.", "Hall_coefficient_at_295_K_for_assumed_scattering_1e-10_m3_C": {"r²SCAN": {"equal_mean_free_paths": {"field along a": -2.04, "field along c": -0.978, "mean": -1.68}, "equal_relaxation_times": {"field along a": -1.35, "field along c": 1.77, "mean": -0.31}}, "PBEsol": {"equal_mean_free_paths": {"field along a": -1.98, "field along c": -0.308, "mean": -1.42}, "equal_relaxation_times": {"field along a": -1.37, "field along c": 1.36, "mean": -0.461}}, "LAK": {"equal_mean_free_paths": {"field along a": -2.07, "field along c": -1.78, "mean": -1.97}, "equal_relaxation_times": {"field along a": -1.33, "field along c": 1.06, "mean": -0.538}}, "HSE06": {"equal_mean_free_paths": {"field along a": -2.0, "field along c": -1.15, "mean": -1.72}, "equal_relaxation_times": {"field along a": -1.38, "field along c": 1.2, "mean": -0.522}}, "r²SCAN with spin–orbit coupling": {"equal_mean_free_paths": {"field along a": -2.06, "field along c": -0.501, "mean": -1.54}, "equal_relaxation_times": {"field along a": -1.43, "field along c": 1.83, "mean": -0.339}}}, "its_mean_for_equal_paths": {"sign": "All 5 methods with a value have it negative, though they share that assumption.", "range_across_methods_1e-10_m3_C": 0.55, "as_percent_of_their_mean_size": 33.0}, "from_that_mean": {"r²SCAN": {"sign": "as of electrons", "Hall_density_1e22_per_cm3": 3.71, "Hall_density_per_atom": 0.924, "Hall_mobility_for_each_nm_of_path_cm2_V_s": 1.07}, "PBEsol": {"sign": "as of electrons", "Hall_density_1e22_per_cm3": 4.39, "Hall_density_per_atom": 1.09, "Hall_mobility_for_each_nm_of_path_cm2_V_s": 0.918}, "LAK": {"sign": "as of electrons", "Hall_density_1e22_per_cm3": 3.17, "Hall_density_per_atom": 0.788, "Hall_mobility_for_each_nm_of_path_cm2_V_s": 1.26}, "HSE06": {"sign": "as of electrons", "Hall_density_1e22_per_cm3": 3.63, "Hall_density_per_atom": 0.905, "Hall_mobility_for_each_nm_of_path_cm2_V_s": 1.11}, "r²SCAN with spin–orbit coupling": {"sign": "as of electrons", "Hall_density_1e22_per_cm3": 4.05, "Hall_density_per_atom": 1.01, "Hall_mobility_for_each_nm_of_path_cm2_V_s": 0.968}}, "by_band_in_r²SCAN_for_equal_paths": {"about": "The bands near the Fermi level, upwards in energy, but for those with next to no part. Two that a screw axis sticks together on a face of the zone count as one.", "bands": [{"percent_of_the_conductivity": 3.2, "part_of_the_mean_Hall_coefficient_1e-10_m3_C": 0.805}, {"percent_of_the_conductivity": 45.8, "part_of_the_mean_Hall_coefficient_1e-10_m3_C": 2.66}, {"percent_of_the_conductivity": 50.1, "part_of_the_mean_Hall_coefficient_1e-10_m3_C": -4.63}, {"percent_of_the_conductivity": 0.9, "part_of_the_mean_Hall_coefficient_1e-10_m3_C": -0.52}]}, "magnetoresistance": {"about": "The rise of the resistivity in a field, in % and to no finer than 0.001, for equal paths. It depends only on the field times the path. A mean is over fields and currents along x, y and z. These values have no lab check.", "transverse_mean": {"r²SCAN": {"100 T nm": 2.2, "1000 T nm": 49.0}, "PBEsol": {"100 T nm": 2.2, "1000 T nm": 47.0}, "LAK": {"100 T nm": 2.3, "1000 T nm": 52.0}, "HSE06": {"100 T nm": 2.2, "1000 T nm": 49.0}, "r²SCAN with spin–orbit coupling": {"100 T nm": 2.1, "1000 T nm": 48.0}}, "longitudinal_mean": {"r²SCAN": {"100 T nm": 1.2, "1000 T nm": 16.0}, "PBEsol": {"100 T nm": 1.3, "1000 T nm": 16.0}, "LAK": {"100 T nm": 1.3, "1000 T nm": 15.0}, "HSE06": {"100 T nm": 1.2, "1000 T nm": 16.0}, "r²SCAN with spin–orbit coupling": {"100 T nm": 1.2, "1000 T nm": 16.0}}, "in_r²SCAN_at_100_T_nm": {"field along x": {"current along x": 1.6, "current along y": 2.5, "current along z": 3.0}, "field along y": {"current along x": 2.5, "current along y": 1.6, "current along z": 3.0}, "field along z": {"current along x": 1.0, "current along y": 1.0, "current along z": 0.55}}}, "Fermi_surface": {"r²SCAN": {"rho_lambda_1e-16_ohm_m2": {"along a": 24.7, "along c": 9.05, "mean": 15.7}, "mean_speed_1e5_m_s": 11.1, "ballistic_conductance_1e15_S_m2": {"(001)": 0.669, "(100)": 0.358, "(110)": 0.317, "(101)": 0.581, "(111)": 0.536}}, "PBEsol": {"rho_lambda_1e-16_ohm_m2": {"along a": 24.2, "along c": 9.03, "mean": 15.5}, "mean_speed_1e5_m_s": 10.7, "ballistic_conductance_1e15_S_m2": {"(001)": 0.672, "(100)": 0.365, "(110)": 0.322, "(101)": 0.585, "(111)": 0.54}}, "LAK": {"rho_lambda_1e-16_ohm_m2": {"along a": 24.9, "along c": 9.02, "mean": 15.7}, "mean_speed_1e5_m_s": 11.3, "ballistic_conductance_1e15_S_m2": {"(001)": 0.668, "(100)": 0.353, "(110)": 0.316, "(101)": 0.582, "(111)": 0.536}}, "HSE06": {"rho_lambda_1e-16_ohm_m2": {"along a": 23.6, "along c": 9.09, "mean": 15.4}, "mean_speed_1e5_m_s": 12.0, "ballistic_conductance_1e15_S_m2": {"(001)": 0.669, "(100)": 0.372, "(110)": 0.33, "(101)": 0.586, "(111)": 0.542}}, "r²SCAN with spin–orbit coupling": {"rho_lambda_1e-16_ohm_m2": {"along a": 25.9, "along c": 8.99, "mean": 15.9}, "mean_speed_1e5_m_s": 10.7, "ballistic_conductance_1e15_S_m2": {"(001)": 0.668, "(100)": 0.344, "(110)": 0.305, "(101)": 0.577, "(111)": 0.53}}}, "at_0_K": {"Hall_coefficient_1e-10_m3_C": {"r²SCAN": {"equal_mean_free_paths": {"field along a": -2.04, "field along c": -1.04, "mean": -1.71}, "equal_relaxation_times": {"field along a": -1.36, "field along c": 1.79, "mean": -0.307}}}, "largest_change_of_a_component_with_finer_meshes_and_sheets_in_r²SCAN": {"equal_mean_free_paths": {"1e-10_m3_C": 0.012, "percent_of_the_largest_component": 0.6}, "equal_relaxation_times": {"1e-10_m3_C": 0.003, "percent_of_the_largest_component": 0.2}}}, "copper_calculated_likewise": {"Hall_coefficient_at_295_K_1e-10_m3_C": {"with_the_phonons'_scattering": {"r²SCAN": -0.399, "PBEsol": -0.389, "RPBE": -0.477}, "equal_mean_free_paths": {"r²SCAN": -0.357, "PBEsol": -0.358, "LAK": -0.35, "HSE06": -0.375}, "equal_relaxation_times": {"r²SCAN": -0.452, "PBEsol": -0.453, "LAK": -0.444, "HSE06": -0.472}}, "transverse_magnetoresistance_at_100_T_nm_percent": {"r²SCAN": 0.027, "PBEsol": 0.027, "LAK": 0.027, "HSE06": 0.028}}, "structure_in_r²SCAN": {"conventional_cell": {"lengths_A": [7.3342, 7.3342, 5.5554], "angles_deg": [90.0, 90.0, 90.0]}, "primitive_vectors_A": [[-3.6671, 3.6671, 2.7777], [3.6671, -3.6671, 2.7777], [3.6671, 3.6671, -2.7777]], "fractional_sites": [["Na", 0.673, 0.173, 0.846], ["Na", 0.327, 0.827, 0.154], ["Na", 0.173, 0.327, 0.5], ["Na", 0.827, 0.673, 0.5], ["Au", 0.25, 0.25, 0.0], ["Au", 0.75, 0.75, 0.0]]}, "notes_on_the_results": {"doubts": ["For a field along at least one axis, the Hall coefficient's sign depends on the scattering.", "In r²SCAN its bands' parts of the mean Hall coefficient for equal paths nearly cancel, so unequal scattering could change even its sign.", "In r²SCAN its ρλ differs 2.7-fold between directions, so a polycrystal's Hall coefficient can lie far from this mean."]}, "run_times": ["r²SCAN relaxation of the crystal, with a search for lower electronic states, in our DFT code (6 atoms): 347 s on 32 vCPUs (Intel Xeon).", "r²SCAN Fermi sheets at 295 K, with their orbits in a magnetic field, in our DFT code, in which at least one calculation stopped for want of memory: 60 s on 16 vCPUs (AMD EPYC).", "r²SCAN Fermi sheets at 295 K, with their orbits in a magnetic field, in our DFT code (6 atoms): 73 s on 16 vCPUs (AMD EPYC).", "r²SCAN Fermi sheets at 0 K, with their orbits in a magnetic field, in our DFT code, 2 runs (6 atoms): 58 to 82 s each on 16 vCPUs (AMD EPYC, Intel Xeon).", "PBEsol Fermi sheets at 295 K, with their orbits in a magnetic field, in our DFT code, in which at least one calculation stopped for want of memory: 52 s on 16 vCPUs (Intel Xeon).", "PBEsol Fermi sheets at 295 K, with their orbits in a magnetic field, in our DFT code (6 atoms): 35 s on 16 vCPUs (AMD EPYC).", "LAK Fermi sheets at 295 K, with their orbits in a magnetic field, in our DFT code, in which at least one calculation stopped for want of memory: 41 s on 16 vCPUs (AMD EPYC).", "LAK Fermi sheets at 295 K, with their orbits in a magnetic field, in our DFT code (6 atoms): 53 s on 16 vCPUs (Intel Xeon).", "HSE06 Fermi sheets at 295 K, with their orbits in a magnetic field, in our DFT code, in which at least one calculation stopped for want of memory: 55 s on 16 vCPUs (AMD EPYC).", "HSE06 Fermi sheets at 295 K, with their orbits in a magnetic field, in our DFT code (6 atoms): 62 s on 16 vCPUs (Intel Xeon).", "r²SCAN with spin–orbit coupling Fermi sheets at 295 K, with their orbits in a magnetic field, in our DFT code, in which at least one calculation stopped for want of memory: 114 s on 16 vCPUs (Intel Xeon).", "r²SCAN with spin–orbit coupling Fermi sheets at 295 K, with their orbits in a magnetic field, in our DFT code (6 atoms): 53 s on 16 vCPUs (AMD EPYC).", "r²SCAN Fermi sheets at 295 K, for the sum over their triangles, in our DFT code (6 atoms): 29 s on 16 vCPUs (AMD EPYC).", "PBEsol Fermi sheets at 295 K, for the sum over their triangles, in our DFT code (6 atoms): 44 s on 16 vCPUs (AMD EPYC).", "LAK Fermi sheets at 295 K, for the sum over their triangles, in our DFT code (6 atoms): 41 s on 16 vCPUs (Intel Xeon).", "HSE06 Fermi sheets at 295 K, for the sum over their triangles, in our DFT code (6 atoms): 68 s on 16 vCPUs (Intel Xeon).", "r²SCAN with spin–orbit coupling Fermi sheets at 295 K, for the sum over their triangles, in our DFT code (6 atoms): 110 s on 16 vCPUs (AMD EPYC)."]}